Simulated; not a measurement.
{"formula": "Y2WO6", "space_group": "P2/c", "property": "refractive index and optical absorption", "method": {"name": "r²SCAN by independent particles, moved to HSE06's gap, without excitons, local fields, phonons or spin–orbit coupling", "program": "dft", "known_error": "In our tests on 54 crystals with direct gaps over 1.2 eV, it missed the refractive index measured below the gap by 3% on average, while Abbe numbers were about a quarter too high, and absorption near the edge was often only half the measured."}, "notes": ["If p, d or f levels of W form a band edge, spin–orbit coupling mixes them, which can brighten a weak or forbidden transition, though not one that parity forbids.", "The onsets share the error of HSE06's gap. In our tests on 35 oxides of early transition metals to which it gave over 4 eV, HSE06's gap was always wider than the measured one, mostly an edge of absorption, by 1.0 eV on average.", "Coordinates of k are in the reciprocal axes of the conventional cell.", "The remaining notes are on the crystal's structure and ground state.", "In a wide-gap oxide of Ti, V, Nb, Ta, Mo or W, the gap in r²SCAN is typically 0 to 15% below the measured edge of absorption, by our tests."], "caution": "Some of these results are doubtful; see the notes after them.", "structure": {"cell": {"a": 7.621, "b": 5.339, "c": 11.363, "beta": 104.46}, "sites": [["Y", "2e", 0, 0.182, 0.25], ["Y", "2f", 0.5, 0.2374, 0.25], ["Y", "4g", 0.2984, 0.3113, 0.9222], ["W", "4g", 0.221, 0.2469, 0.613], ["O", "4g", 0.0095, 0.1419, 0.8883], ["O", "4g", 0.1346, 0.348, 0.4525], ["O", "4g", 0.2103, 0.4872, 0.2281], ["O", "4g", 0.2848, 0.037, 0.7711], ["O", "4g", 0.3516, 0.0208, 0.0702], ["O", "4g", 0.4369, 0.4627, 0.6036]], "relaxed_in": "r²SCAN", "starting_structure": "a calculated one from the Materials Project"}, "values": {"refractive_index_at_long_wavelengths": 2.1, "electronic_permittivity": 4.4, "refractive_index_at_589_nm": 2.15, "refractive_index_at_589_nm_by_polarisation": {"along b": 2.11, "at 45° from a": 2.12, "at 30° from c": 2.21}, "birefringence_at_long_wavelengths": 0.09, "birefringence_at_589_nm": 0.104, "abbe_number": 31, "onset_of_direct_absorption_at_1_per_μm_eV": 4.89, "onset_above_band_gap_eV": 0.03, "onset_of_direct_absorption_at_10_per_μm_eV": 5.05, "direct_absorption_at_589_nm_per_μm": 0, "efficiency_of_an_ideal_solar_cell_0.5_μm_thick_by_direct_absorption_percent": 0.0}, "ground_state": {"method": "r²SCAN", "program": "dft", "energy_above_hull_meV_per_atom": 0, "magnetic_order": "none"}, "notes_on_the_results": {"notes": ["Every transition is moved up by 1.09 eV, which makes the least direct gap 4.89 eV, as in HSE06. The band gap in HSE06 is 4.86 eV, and without phonons nothing is absorbed between the two.", "The transition across r²SCAN's least direct gap, at the zone-boundary point k = (0.5, 0, 0), is weak: its Kane energy 2|p|²/m is 0.02 eV, as a mean over polarisations. The first transition at that point whose mean Kane energy is 1 eV or more lies 0.51 eV higher.", "The polarisations' onsets lie close together: their spread, from where one reaches 1 per μm to where all do, is 0.07 eV.", "Up to 12 eV, the mean ε₂, smoothed, has peaks of 5.3 at 6.1 eV and 6.2 at 10.4 eV.", "Spin–orbit coupling, which is left out, narrows the least direct gap by 0.08 eV, and may move the onsets by as much."]}, "run_times": {"this_property": ["HSE06 single point with band energies (36 atoms, 12 k-points, bands at 5 k-points): 1.9 min on 16 vCPUs (AMD EPYC).", "r²SCAN single point with independent-particle optics, 2 runs (36 atoms, 36 k-points): 16 s (1 k-point for the optics, 119 empty bands) and 6.2 min (160 empty bands) on 16 vCPUs (AMD EPYC).", "Together these used 2.2 vCPU-hours."]}}